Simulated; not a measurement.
{"formula": "NaDySe2", "space_group": "R-3m", "property": "electric field gradients and quadrupole couplings", "method": {"name": "r²SCAN+rVV10", "program": "our DFT code", "known_error": "In our tests on 74 crystals, 83 quadrupole couplings of various elements lay typically 10% from the measured ones, and within 25% four times in five, though small ones can be far off."}, "notes": ["The gradients are for atoms at rest. Vzz is the tensor's principal value of largest size. A coupling is the size of eQVzz/h, for the isotope's tabulated quadrupole moment Q (Stone, IAEA, INDC(NDS)-0833, 2021).", "Any hyperfine field from the 4f moments of Dy is left out.", "The remaining notes are on the crystal's structure and ground state.", "Dy is calculated as trivalent, with its 4f electrons held in the core, so their moment and levels are left out. Its PAW file is pslibrary's, regenerated with an added f projector that was set by agreement with VASP.", "The gap in r²SCAN+rVV10 is usually too narrow, but the 4f levels that are left out, above all Pr's and Tb's, can really lie inside a wide gap, and make the real one narrower still."], "structure": {"cell": {"a": 4.103, "c": 20.584}, "sites": [["Na", "3a", 0, 0, 0], ["Dy", "3b", 0, 0, 0.5], ["Se", "6c", 0, 0, 0.2442]], "relaxed_in": "r²SCAN+rVV10", "starting_structure": "a calculated one from the Materials Project"}, "values": {"sites": {"Na": {"Vzz_1e21_V_per_m2": -0.095, "asymmetry": 0.0, "Vzz_axis": "along c", "isotope": "23Na", "quadrupole_coupling_size_MHz": 0.24, "highest_NQR_line_MHz": 0.12}, "Dy": {"Vzz_1e21_V_per_m2": null}, "Se": {"Vzz_1e21_V_per_m2": -0.01, "asymmetry": 0.0}}}, "ground_state": {"method": "r²SCAN+rVV10", "program": "our DFT code", "energy_above_hull_meV_per_atom": 0, "magnetic_order_without_4f_moments": "none"}, "notes_on_the_results": {"notes": ["In 10²¹ V/m², Vzz comes out as +1.34 (asymmetry 0.00) at Dy. That isn't given as a value, since the 4f electrons are frozen as a round shell, which leaves out their own gradient."]}, "run_times": {"this_property": ["Our DFT code, r²SCAN+rVV10 single point with electric field gradients (4 atoms, 400 k-points): 9 s on 4 vCPUs (AMD EPYC)."]}}